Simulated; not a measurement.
{"formula": "Rh2O3", "space_group": "Pbcn", "property": "lattice thermal conductivity", "of": {"temperature_K": 600}, "method": {"name": "the phonons' Boltzmann equation with three-phonon, four-phonon and isotope scattering, and wave-like tunnelling between branches, on forces from r²SCAN", "program": "The DFT code, phono3py 4.13 and FourPhonon 1.3, with our own scripts for the force constants", "known_error": "In our test of r²SCAN near 300 K on 44 crystals that are bonded in three dimensions, it lay typically 13% above single crystals' measured values and 50% above polycrystals', and one in ten was off by a factor of 2."}, "notes": ["The conductivity is a mean over directions, for the perfect lattice as it is at 0 K, whether or not that survives to this temperature.", "The force constants were fitted to the forces in 70 randomly displaced supercells, with Born charges found by perturbation theory with r²SCAN.", "The strongest bonds set the cubic forces' share, which says little of a loosely held atom.", "The carriers' medians are weighted by the heat that each mode carries, and that of the free path needn't be the product of the other two. These medians follow whichever modes still carry the heat, so more scattering can raise them.", "Branches are counted from the lowest at each wavevector.", "The phonons' mesh has 315 wavevectors, and a listed mode's share of the heat is that of all its equivalent wavevectors together. The modes nearest Γ also stand for the longer waves that the mesh misses, so their shares, and those of the lowest frequencies, depend on the mesh.", "Tunnelling between branches is in the conductivity, and is left out of the shares of the heat and of the medians.", "The grains' walls are taken to scatter every phonon. The values by axis within one grain have the bulk crystal's tunnelling.", "An element's sites are numbered in the order in which the structure lists them.", "Wavevectors q are in the reciprocal axes of the conventional cell.", "The remaining notes are on the crystal's structure and ground state.", "The measured crystal that matches it was made under high pressure, and may be only metastable at normal pressure."], "caution": "The crystal's structure or ground state is in some doubt; see the notes after the results.", "values": {"conductivity_W_per_m_K": 20, "conductivity_by_axis_W_per_m_K": {"a": 18, "b": 21, "c": 21}, "isotopically_pure_conductivity_W_per_m_K": 20, "conductivity_in_100_nm_grains_W_per_m_K": 13, "conductivity_by_axis_within_one_100_nm_grain_W_per_m_K": {"a": 11, "b": 13, "c": 14}, "frequency_below_which_heat_is_carried_in_100_nm_grains_cm-1": {"50%": 134, "90%": 236}, "percent_of_heat_by_the_lowest_three_branches_in_100_nm_grains": 56, "lattice_thermal_diffusivity_mm2_per_s": 5.3, "isochoric_heat_capacity_MJ_per_m3_K": 3.72, "heat_carriers": {"median_free_path_nm": 46, "median_speed_km_per_s": 3.7, "median_lifetime_ps": 11, "percent_of_heat_capacity_that_carries_half_the_heat": 1.5}, "frequency_below_which_heat_is_carried_cm-1": {"50%": 112, "90%": 216}, "percent_of_heat_by_frequency_cm-1": {"0 to 50": 11, "50 to 75": 15, "75 to 100": 16, "100 to 125": 15, "125 to 150": 15, "150 to 175": 9, "175 to 200": 6, "200 to 225": 4, "225 to 250": 4, "over 250": 4}, "percent_of_heat_by_branch": {"1": 25, "2": 17, "3": 24, "4": 5, "5": 8, "6": 3, "7 to 60": 17}, "modes_that_carry_the_most_heat": [{"branch": 3, "at": "q = (1/5, 1/9, 0)", "equivalent_wavevectors": 4, "frequency_cm-1": 81, "speed_km_per_s": 6.7, "lifetime_ps": 28, "percent_of_heat": 2.7}, {"branch": 3, "at": "q = (0, 1/9, 0)", "equivalent_wavevectors": 2, "frequency_cm-1": 51, "speed_km_per_s": 7.1, "lifetime_ps": 52, "percent_of_heat": 2.5}, {"branch": 3, "at": "q = (1/5, 1/9, 1/7)", "equivalent_wavevectors": 8, "frequency_cm-1": 103, "speed_km_per_s": 6.7, "lifetime_ps": 13, "percent_of_heat": 2.2}, {"branch": 3, "at": "q = (1/5, 0, 1/7)", "equivalent_wavevectors": 4, "frequency_cm-1": 88, "speed_km_per_s": 6.6, "lifetime_ps": 20, "percent_of_heat": 1.9}, {"branch": 1, "at": "q = (0, 1/9, 0)", "equivalent_wavevectors": 2, "frequency_cm-1": 26, "speed_km_per_s": 3.6, "lifetime_ps": 140, "percent_of_heat": 1.8}, {"branch": 1, "at": "q = (1/5, 1/9, 1/7)", "equivalent_wavevectors": 8, "frequency_cm-1": 53, "speed_km_per_s": 3.7, "lifetime_ps": 33, "percent_of_heat": 1.8}, {"branch": 3, "at": "q = (1/5, 0, 0)", "equivalent_wavevectors": 2, "frequency_cm-1": 65, "speed_km_per_s": 6.9, "lifetime_ps": 27, "percent_of_heat": 1.8}, {"branch": 3, "at": "q = (0, 0, 1/7)", "equivalent_wavevectors": 2, "frequency_cm-1": 64, "speed_km_per_s": 7.0, "lifetime_ps": 24, "percent_of_heat": 1.5}], "heat_capacity_weighted_anharmonic_linewidth_percent_of_frequency": 0.89, "cubic_forces_at_classical_thermal_displacements_percent_of_harmonic": 16, "four_phonon_percent_of_heat_carrying_phonons_scattering": 4, "tunnelling_percent_of_conductivity": 2}, "structure": {"cell": {"a": 7.265, "b": 5.183, "c": 5.389}, "sites": [["Rh", "8d", 0.1063, 0.2497, 0.0308], ["O", "4c", 0, 0.5511, 0.25], ["O", "8d", 0.1512, 0.1062, 0.3872]], "relaxed_in": "r²SCAN", "starting_structure": "a measured one from the Crystallography Open Database"}, "ground_state": {"method": "r²SCAN", "program": "dft", "energy_above_hull_meV_per_atom": 0, "magnetic_order": "none"}, "notes_on_the_results": {"notes": ["The conductivity would be 4% higher without four-phonon scattering, and 1% lower in the relaxation-time approximation.", "Our own correction for the longest sound waves, which phono3py's mesh samples poorly, gives 11% of the conductivity.", "Tunnelling isn't calculated again for the mean values without four-phonon scattering, with one isotope of each element and in grains, but is held at 0.41 W/(m K).", "By the fitted force constants, the lowest optical mode at Γ is 134 cm⁻¹, moving the atoms mostly along c, with 85% of its kinetic energy on Rh and 15% on O; and the lowest mode of the waves that double the cell, at q = (1/2, 0, 0), is 84 cm⁻¹, moving the atoms mostly along c, with 82% of its kinetic energy on Rh and 18% on O (12% on O2).", "A separate calculation of its harmonic spectrum, by frozen waves, found no imaginary mode at its own wavevectors.", "The remaining notes are on the crystal's structure and ground state.", "In our tests on compounds of Rh, Ir, Pd, Pt or Au with oxygen or a halogen, so narrow a gap in r²SCAN was typically 45 to 65% narrower than HSE06's, which may itself be too wide."]}, "run_times": {"this_property": ["Drawing of randomly displaced supercells: 3 s on 4 vCPUs (Intel Xeon).", "r²SCAN single point, 74 runs: from 10 s (60 atoms, 12 k-points) to 67 s (100 atoms, 12 k-points) on 16 vCPUs (AMD EPYC), summing to 33 min.", "r²SCAN DFPT permittivity and Born charges with their ground state (20 atoms, 120 k-points, further k-points of its own for the field's response): 22 s on 16 vCPUs (AMD EPYC).", "phono3py and FourPhonon, phonon Boltzmann transport with three-phonon scattering and randomly sampled four-phonon processes, after a fit of force constants to given forces (20 atoms, 315 three-phonon q-points): 4.5 min on 16 vCPUs (AMD EPYC).", "Together these used 10 vCPU-hours."]}}